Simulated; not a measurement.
{"formula": "MoSi", "space_group": "P4/nmm", "property": "surface energy and work function", "of": {"face": "(1 1 0)", "termination": "MoSi, with MoSi at 2.25 Å beneath it as cut"}, "method": {"name": "r²SCAN on a slab", "program": "dft", "known_error": "In our r²SCAN tests, work functions were 0.2 eV too low on average and up to 0.7 (37 faces of 16 crystals), and five elements' mean surface energies within 21% of measurement; compounds' are untested."}, "notes": ["The surface stress is rough: in our test on one face of a metal, it went from 0.8 to 1.9 N/m with the mesh and the thickness.", "The cut breaks 24.2 Mo–Mo (2.78 to 3.18 Å), 16.2 Mo–Si (2.57 Å) and 8.1 Si–Si (2.64 Å) bonds per nm², for the two new faces together.", "The slab is bare and stoichiometric. A learned potential (PET-OMat) chose its cut and starting positions, from which r²SCAN relaxed it. A reconstruction may have been missed, and no other thickness was tried."], "structure": {"origin_choice": 2, "cell": {"a": 3.181, "c": 5.503}, "sites": [["Mo", "2c", 0.25, 0.25, 0.1478], ["Si", "2c", 0.25, 0.25, 0.6251]], "relaxed_in": "r²SCAN", "starting_structure": "a calculated one from the Alexandria database", "slab": {"atoms": 28, "thickness_A": 15.7, "surface_cell": {"a": 4.5, "b": 5.5, "gamma": 90.0}}}, "values": {"surface_energy_J_per_m2": 2.21, "work_function_eV": 4.5, "tensile_surface_stress_averaged_over_directions_N_per_m": 3.2, "outer_atoms_move_out_from_slab_middle_A": {"Mo": -0.11, "Si": 0.05}}, "ground_state": {"method": "r²SCAN", "program": "dft", "energy_above_hull_meV_per_atom": 57, "magnetic_order": "none"}, "run_times": {"this_property": ["The learned potential PET-OMat, first guess at the structure, which DFT may not use (4 atoms): 10 s on 4 vCPUs (AMD EPYC).", "The learned potential PET-OMat, screening and relaxations of candidate slabs, 3 runs (at most 112 atoms): from 21 s (1 face) to 1.7 min (14 faces) on 16 vCPUs (AMD EPYC), summing to 2.4 min.", "r²SCAN relaxation in a fixed cell (12 atoms, 144 k-points, cell with vacuum, 6 steps): 16 s on 4 vCPUs (AMD EPYC 9R45).", "r²SCAN relaxation in a fixed cell, 3 runs (cell with vacuum): from 19 s (20 atoms, 84 k-points, 7 steps) to 39 s (40 atoms, 48 k-points, 6 steps) on 16 vCPUs (AMD EPYC), summing to 83 s.", "r²SCAN single point, 5 runs: from 11 s (4 atoms, 3,468 k-points) to 27 s (8 atoms, 1,785 k-points) on 4 vCPUs, summing to 91 s.", "r²SCAN single point, 3 runs (cell with vacuum): from 19 s (20 atoms, 170 k-points) to 39 s (40 atoms, 85 k-points) on 16 vCPUs (AMD EPYC), summing to 82 s.", "Together these used 91 vCPU-minutes.", "These runs were for 4 cuts of its faces together."]}}